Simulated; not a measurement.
{"formula": "CdMnCr4S8", "space_group": "F-43m", "property": "refractive index and optical absorption", "method": {"name": "r²SCAN by independent particles, moved to HSE06's gap, without excitons, local fields, phonons or spin–orbit coupling", "program": "dft", "known_error": "We have no test on magnets, and in our tests on 54 other crystals with direct gaps over 1.2 eV, it missed the refractive index measured below the gap by 3% on average."}, "notes": ["In a magnet one shift for all transitions is crude, and those within an ion's own shell, which colour many such crystals, are missing.", "HSE06 can open a false gap in a magnetic chalcogenide, pnictide or intermetallic compound of V, Cr, Fe, Co or Ni that is really a metal, or make a real gap far too wide: in one of our tests three times the measured one.", "The onsets share the error of HSE06's gap. In our tests on 44 magnetic insulators of 3d metals, HSE06 missed the measured gap, mostly an edge of absorption, by 0.7 eV on average, and was usually too wide.", "The remaining notes are on the crystal's structure and ground state.", "r²SCAN can choose the wrong magnetic order, or give one to a crystal that really has none."], "caution": "Some of these results are doubtful; see the notes after them.", "structure": {"cell": {"a": 10.188}, "sites": [["Cd", "4a", 0, 0, 0], ["Mn", "4c", 0.25, 0.25, 0.25], ["Cr", "16e", 0.6245, 0.6245, 0.6245], ["S", "16e", 0.3863, 0.3863, 0.3863], ["S", "16e", 0.8597, 0.8597, 0.8597]], "relaxed_in": "r²SCAN", "starting_structure": "a calculated one from the Materials Project"}, "values": {"refractive_index_at_long_wavelengths": 2.75, "electronic_permittivity": 7.55, "refractive_index_at_589_nm": 3.08, "abbe_number": null, "onset_of_direct_absorption_at_1_per_μm_eV": 2.4, "onset_above_band_gap_eV": 0.43, "onset_of_direct_absorption_at_10_per_μm_eV": 2.69, "direct_absorption_at_589_nm_per_μm": 0.38, "efficiency_of_an_ideal_solar_cell_0.5_μm_thick_by_direct_absorption_percent": 14.9}, "ground_state": {"method": "r²SCAN", "program": "dft", "energy_above_hull_meV_per_atom": 3, "magnetic_order": "ferrimagnetic"}, "notes_on_the_results": {"notes": ["Every transition is moved up by 0.84 eV, which makes the least direct gap 2.06 eV, as in HSE06. The band gap in HSE06 is 1.97 eV, and without a phonon or the flip of a spin nothing is absorbed between the two.", "The transition across r²SCAN's least direct gap, at Γ, is allowed: its Kane energy 2|p|²/m is 1.13 eV, as a mean over polarisations. That is summed over the 3 transitions within about 0.03 eV of the lowest.", "Direct absorption that is under 1 per μm, but can still matter in a thick piece, begins at the least direct gap of 2.06 eV.", "Up to 9 eV, the mean ε₂, smoothed by 0.1 eV, has peaks of 9.0 at 3.8 eV and 9.4 at 5.4 eV.", "Light of 589 nm lies above the direct gap, so the index there is the real part of a complex one, which we haven't tested and which can change fast with the wavelength. The index rises by 0.4347 from 656 to 486 nm, for an Abbe number of 4.8, which doesn't count, since the crystal absorbs at or near those wavelengths.", "Sunlight (AM1.5G) offers 15.2 mA/cm² above the band gap of 1.97 eV, of which a film 500 nm thick on a mirror, with no reflection at its front, absorbs 9.8 by direct transitions. With only the radiative loss of a perfect absorber with that gap, a film's efficiency would be 14.9%.", "The remaining notes are on the crystal's structure and ground state.", "Without a U, the gap in r²SCAN of a compound with moments on an open d shell can be several times too narrow."]}, "run_times": {"this_property": ["HSE06 single point with band energies (14 atoms, 3×3×3 k-mesh, bands at 4 k-points, spin-polarised): 30 s on 16 vCPUs (AMD EPYC).", "r²SCAN single point with independent-particle optics (14 atoms, 5×5×5 k-mesh, 150 bands, k·p interpolation between the k-points, spin-polarised): 77 s on 4 vCPUs (AMD EPYC).", "r²SCAN single point with independent-particle optics (14 atoms, 5×5×5 k-mesh, 1 k-point for the optics, 45 empty bands, spin-polarised): 65 s on 4 vCPUs (AMD EPYC).", "Together these used 17 vCPU-minutes."]}}